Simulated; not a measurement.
{"material": "amorphous Ti₀.₈Ta₀.₂O₂.₁ on InSb", "family": "amorphous insulators on silicon, germanium and other cubic channels", "design": {"channel": "InSb", "host": "Ti", "guest": "Ta", "share": 0.2, "nitrogen": 0}, "what": "band alignment of amorphous Ti₀.₈Ta₀.₂O₂.₁ and InSb(001), as the mean of 10 stacks", "method": "A stack is periodic, with two abrupt interfaces on InSb(001), and has no native oxide, interlayer or hydrogen. No fixed charge is added. Both of the channel's faces end in In. The insulator has just enough extra anions to take the electrons of the faces' cut bonds. The insulator was melted and quenched between the faces by the learned potential PET-MAD, with every mass set to 25 u, under restraints that keep the channel whole, its back bonds free of anions, the anions apart and the film unpolarised. Then r²SCAN relaxed it for up to about eight steps at one k-point, with the channel's inner planes held, and lined up the two sides by the potentials at their atoms. The insulator's edges are medians over 6 cells of the glass alone, which PET-MAD quenched and r²SCAN relaxed. They are from PBE0 with 1/ε∞ of exact exchange, in one snapshot of PET-MAD's zero-point and 300 K vibrations. The channel's edges are HSE06's at r²SCAN's lattice, with the valence edge raised as spin–orbit coupling raises r²SCAN's. The code is our DFT code, but for the channel's lattice and spin–orbit shift and the glass's ε∞, which are VASP's. VASP is version 6.6.1, in our patched build r9 for the channel, and our patched build r10 for the permittivity. Stacks and cells of the glass are tested by their structures, with limits of our own, and those that fail are left out of the means. A stack fails if no chain of bonds leads through its insulator, if it holds a molecule of N₂, or if it partly crystallised. A cell of the glass fails for either of the last two reasons, and also counts as partly crystallised if neighbouring cations' bond-order vectors q₆ overlap by over 0.5 on average. One with a bond between two anions is also run in r²SCAN on 2×2×2 k-points, and fails unless it has a gap of at least 0.5 eV there. Any that fail several tests are counted under only one. The method's own check against measurements was made without these tests. In 5 of the 6 cells of the glass that count, the conduction edge passes over a different number of empty levels in the snapshot than at rest, so its shift with the vibrations is partly a change of level. PET-MAD gives forces in two ways, as the gradient of its energy and by a quicker direct prediction, which needn't agree with it. The glass alone was quenched with the gradient. The stacks, and the glasses in the method's own check against measurements, were quenched with the direct forces. On average, the middles of the stacks' films are 92% as dense as the glass. The optical permittivity is from r²SCAN in VASP.", "check_against_measurements": {"summary": "This method failed its check, against internal photoemission from one group on 12 channels and photoemission from seven groups on silicon. Between channels, a change in the insulator's conduction edge over the channel's valence edge was 0.68 eV off (root mean square), where 0.5 was allowed and predicting no change gives 0.70. A change of insulator was 0.69 eV off for electrons, against 0.64, and 0.87 for holes, against 0.92. Without silica, both were about twice as far off as predicting no change. Against internal photoemission, the conduction edges of insulators other than silica lay 0.5 eV too low on silicon, on average, and 0.5 eV too high on germanium. Barriers for holes were 0.7 eV too high on average, and Al₂O₃'s and HfO₂'s on silicon 0.9 to 2.3 eV too high. Nine of the alloy channels weren't compared, SiGe among them. The channel's gap, which the barrier for electrons subtracts, is unchecked, as are the density, the permittivity and the bonds.", "properties": {}}, "caveats": ["The potential feels no long-range field, and it sets where the ions near the interface end up, and so the interface's dipole. Melting eight pairs again in r²SCAN moved their mean barriers by up to 0.7 eV, and the standard errors leave that out.", "A stack has a gap if r²SCAN gives it over 0.3 eV at its one k-point. The others are averaged in, and the mean is unsound if they are the majority.", "By our own rule, a cell is partly crystallised if its cations' strongest Bragg peak is over half a perfect crystal's. Glassy ones have 0.15 to 0.4 of it, and some lie between.", "The hybrid's gaps of these glasses can miss those of real films by about 2 eV either way. Silica's is 9.9 eV against a measured 8.9 (Afanas'ev and Stesmans, 2000)."], "caution": "Some of these results are doubtful; see the notes after them.", "percent_of_stacks_with_a_gap": 100.0, "channel_gap_ev": 0.017, "values": {"electron_barrier_ev": 1.897, "hole_barrier_ev": 3.2, "insulator_gap_ev": 5.113, "density_g_cm3": 3.971, "optical_permittivity": 4.258}, "standard_errors_of_sampling": {"electron_barrier_ev": 0.068, "hole_barrier_ev": 0.063, "insulator_gap_ev": 0.08, "density_g_cm3": 0.062, "optical_permittivity": 0.055}, "standard_deviation_between_stacks_ev": 0.151, "with_the_glass_edges_from": {"r2scan": {"electron_barrier_ev": 1.107, "hole_barrier_ev": 2.378}, "hse06": {"electron_barrier_ev": 1.58, "hole_barrier_ev": 3.031}, "dielectric_dependent_pbe0_at_rest": {"electron_barrier_ev": 1.891, "hole_barrier_ev": 3.342}}, "tests_of_the_structures": {"stacks": {"calculated": 10, "passed": 10}, "cells_of_the_glass": {"calculated": 6, "passed": 6}}, "definitions": "The barrier for holes is the channel's valence edge less the insulator's, and that for electrons is the insulator's conduction edge less the channel's. By our own rule, the glass's valence edge passes over one filled level for every 20 anions, which in oxides usually puts it 0.2 to 0.7 eV under the highest, and with nitrogen can put it further. Its conduction edge passes over up to as many empty levels that are spread over fewer than ten atoms.", "notes_on_the_results": {"caveats": ["The channel has next to no gap in this calculation, and any that the real one has would lower the barrier for electrons."]}, "run_times": ["r²SCAN and HSE06 on the channel's crystal in our DFT code (8 atoms): 59 s on 16 vCPUs (AMD EPYC).", "melt and quench of the insulator on the channel with PET-MAD, 10 runs (286 atoms): 699 to 1,769 s each on 16 vCPUs (AMD EPYC, Intel Xeon).", "r²SCAN relaxation of the stack in our DFT code, 10 runs (286 atoms): 529 to 2,100 s each on 16 vCPUs (AMD EPYC, Intel Xeon).", "melt, quench and vibrations of the glass with PET-MAD, on its energy's gradient, 6 runs (93 atoms): 1,934 to 2,154 s each on 4 vCPUs (Intel Xeon).", "r²SCAN relaxation of the glass in our DFT code, 6 runs (93 atoms): 143 to 444 s each on 16 vCPUs (AMD EPYC, Intel Xeon).", "levels of the glass in our DFT code, once with HSE06 and twice with dielectric-dependent PBE0, 6 runs (93 atoms): 207 to 388 s each on 16 vCPUs (AMD EPYC, Intel Xeon)."]}